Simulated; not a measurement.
{"formula": "LiC5H3O2N4·2H2O", "space_group": "P1", "property": "spin–orbit splittings at the band edges", "method": {"name": "r²SCAN with spin–orbit coupling", "program": "dft", "known_error": "In our tests on 11 semiconductors with no atom heavier than tellurium, r²SCAN's split-off energies were typically 5% under the measured ones (in Carrier and Wei, arXiv:cond-mat/0403409), while its gaps are usually too narrow, and its spin splittings have had only one test against measurement (Sakano et al., arXiv:1205.3005)."}, "notes": ["The bands, and so the gap, were made self-consistent with spin–orbit coupling, with no atom moved.", "Coordinates of k are in the reciprocal axes of the conventional cell.", "The remaining notes are on the crystal's structure and ground state.", "The gap in r²SCAN+rVV10 is typically 20 to 30% too narrow, by our tests."], "structure": {"cell": {"a": 4.434, "b": 5.44, "c": 8.351, "alpha": 105.48, "beta": 103.2, "gamma": 94.7}, "sites": [["Li", "1a", -0.0038, 0.0018, 0.0005], ["C", "1a", 0.1162, 0.6483, 0.5011], ["C", "1a", 0.2314, 0.6192, 0.7643], ["C", "1a", 0.7942, 0.9838, 0.5326], ["C", "1a", 0.93, 0.7681, 0.264], ["C", "1a", 0.9769, 0.822, 0.6062], ["O", "1a", 0.3772, 0.2153, 0.166], ["O", "1a", 0.6456, 0.1468, 0.6044], ["O", "1a", 0.7402, 0.2554, 0.9455], ["O", "1a", 0.8858, 0.7556, 0.1067], ["N", "1a", 0.0528, 0.8007, 0.7713], ["N", "1a", 0.1019, 0.6138, 0.3342], ["N", "1a", 0.2767, 0.5209, 0.6047], ["N", "1a", 0.7877, 0.9469, 0.3617], ["H", "1a", 0.3025, 0.3752, 0.2219], ["H", "1a", 0.3364, 0.5517, 0.8715], ["H", "1a", 0.4111, 0.3791, 0.5733], ["H", "1a", 0.4986, 0.2528, 0.0886], ["H", "1a", 0.6471, 0.0503, 0.2973], ["H", "1a", 0.6917, 0.2129, 0.8187], ["H", "1a", 0.8249, 0.4414, 0.993]], "relaxed_in": "r²SCAN+rVV10", "starting_structure": "a measured one from the Crystallography Open Database"}, "values": {"r²SCAN_gap_without_the_coupling_eV": 3.52, "r²SCAN_gap_with_the_coupling_eV": 3.52, "valence_top_at": "zone-boundary point k = (0.5, 0, 0)", "conduction_bottom_at": "zone-boundary point k = (0, 0.5, 0)", "valence_spin_splitting_meV": 0, "valence_spin_splitting_coefficient_α_eV_Å": "under 0.05", "conduction_spin_splitting_meV": 0, "conduction_spin_splitting_coefficient_α_eV_Å": "under 0.05"}, "ground_state": {"method": "r²SCAN+rVV10", "program": "dft", "energy_above_hull_meV_per_atom": 81, "magnetic_order": "none"}, "notes_on_the_results": {"notes": ["Without the coupling, neither edge is a threefold level that lies clear of the other bands, so no split-off energy is given.", "Spins at the valence edge: the band's two branches lie within 1 meV of each other. Near the zone-boundary point k = (0.5, 0, 0) they have no splitting that is linear in k, or one with a coefficient under 0.05 eV Å.", "Spins at the conduction edge: the band's two branches lie within 1 meV of each other. Near the zone-boundary point k = (0, 0.5, 0) they have no splitting that is linear in k, or one with a coefficient under 0.05 eV Å.", "The remaining notes are on the crystal's structure and ground state.", "Its volume ends 5% smaller than in the measured structure from which it began. The calculation leaves out thermal and zero-point expansion."]}, "run_times": {"this_property": ["r²SCAN single point (21 atoms, 60 k-points): 13 s on 4 vCPUs (AMD EPYC).", "r²SCAN single point (21 atoms, 216 k-points): 14 s on 16 vCPUs (AMD EPYC).", "r²SCAN single point with band energies, 2 runs (21 atoms, 60 k-points): 7 s (bands at 36 k-points) and 14 s (bands at 196 k-points) on 16 vCPUs (AMD EPYC).", "r²SCAN+SOC single point with band energies (21 atoms, 60 k-points, with a search for the band edges over many further k-points): 33 s on 16 vCPUs (AMD EPYC).", "Together these used 19 vCPU-minutes."]}}